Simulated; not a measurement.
{"formula": "C2H6Br2SSe", "space_group": "P2_1/c", "property": "band gap under pressure", "method": {"name": "r²SCAN+rVV10, from cells of slightly less and more volume with the shape and atoms relaxed, at 0 K", "program": "dft", "known_error": "In our tests of r²SCAN on nine mostly stiff crystals without moments, the gap's dE/d ln V was on average 1.0 eV from the measured one and its dE/dP 7 meV per GPa, though a soft crystal's error per GPa can be many times that."}, "notes": ["Its molecules, chains or layers are only weakly bound to one another, so the modulus, and any slope per GPa, is rough.", "The remaining notes are on the crystal's structure and ground state.", "In a crystal of molecules, the gap in r²SCAN+rVV10 was typically 35 to 45% narrower than by G₀W₀ in our tests."], "caution": "Some of these results are doubtful; see the notes after them.", "values": {"gap_slope_with_pressure_meV_per_GPa": -23.2, "gap_slope_with_log_volume_eV": 0.26, "least_direct_gap_slope_with_log_volume_eV": 0.26, "hydrostatic_bulk_modulus_GPa": 11.3}, "structure": {"cell": {"a": 6.515, "b": 6.935, "c": 16.026, "beta": 101.05}, "sites": [["C", "4e", 0.1328, 0.0681, 0.1635], ["C", "4e", 0.1811, 0.7051, 0.9276], ["H", "4e", 0.0587, 0.5988, 0.93], ["H", "4e", 0.1056, 0.5365, 0.6119], ["H", "4e", 0.1915, 0.6893, 0.4786], ["H", "4e", 0.197, 0.5001, 0.7239], ["H", "4e", 0.2359, 0.1841, 0.1508], ["H", "4e", 0.3302, 0.6338, 0.9286], ["Se", "4e", 0.3327, 0.0726, 0.826], ["S", "4e", 0.1088, 0.6796, 0.3263], ["Br", "4e", 0.2756, 0.1996, 0.9649], ["Br", "4e", 0.3789, 0.5616, 0.1716]], "relaxed_in": "r²SCAN+rVV10", "starting_structure": "a measured one from the Crystallography Open Database"}, "ground_state": {"method": "r²SCAN+rVV10", "program": "dft", "energy_above_hull_meV_per_atom": 8, "band_gap_eV": 2.51, "magnetic_order": "none"}, "notes_on_the_results": {"notes": ["With 2% less and more volume (steps of 0.02 in ln V), and the shape and atoms relaxed, the pressure changes by +0.25 and −0.21 GPa, which is a bulk modulus of 11.3 GPa. Each 1% of volume changes a by 0.17%, b by 0.22% and c by 0.54%, and the angles too.", "The r²SCAN+rVV10 gap changes by −5 meV when squeezed and by +5 meV when stretched, so dE/d ln V is 0.26 eV and dE/dP is −23.2 meV per GPa.", "The gap stays direct, so the least direct gap has nearly the same slope.", "A slope of under 1 eV in the volume is within the method's error, so even its sign is unsure."]}, "run_times": {"this_property": ["r²SCAN+rVV10 relaxation in a fixed cell, 9 runs (48 atoms, 60 k-points): from 24 s (1 step) to 5.1 min (8 steps) on 16 vCPUs (Intel Xeon), summing to 15 min.", "r²SCAN+rVV10 single point with band energies, 3 runs (48 atoms, 18 k-points): from 19 s to 91 s (both of those: bands at 38 k-points) on 16 vCPUs (Intel Xeon), summing to 2.2 min.", "Together these used 4.5 vCPU-hours."]}}